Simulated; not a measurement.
{"formula": "NiC6N2H4Br2", "space_group": "Pmc2_1", "property": "surface energy and band edges", "of": {"face": "(0 1 1)", "terminations": ["Br, with H at 0.34 Å and H at 0.67 Å beneath it as cut", "H, with NH at 0.19 Å beneath it as cut"]}, "method": {"name": "r²SCAN+rVV10 on a slab", "program": "dft"}, "notes": ["The cut breaks 1.6 Ni–N (1.97 Å) bonds per nm², for the two new faces together.", "The slab's two sides differ, so its energy and stress are their means, and any pair of numbers is in the order of the terminations.", "The slab is bare and stoichiometric. A learned potential (PET-OMat) chose its cut.", "The remaining notes are on the crystal's structure and ground state.", "Without a U, the gap in r²SCAN+rVV10 of a compound with moments on an open d shell can be several times too narrow.", "r²SCAN+rVV10 can choose the wrong magnetic order, or give one to a crystal that really has none."], "caution": "Some of these results are doubtful; see the notes after them.", "values": {"mean_surface_energy_J_per_m2": null, "ionisation_energy_eV": null, "electron_affinity_eV": null}, "structure": {"cell": {"a": 3.682, "b": 7.131, "c": 15.83}, "sites": [["Ni", "2a", 0, 0.101, 0], ["C", "2a", 0, 0.1426, 0.3364], ["C", "2a", 0, 0.1591, 0.1841], ["C", "2a", 0, 0.2517, 0.2617], ["C", "2a", 0, 0.4394, 0.1123], ["C", "2a", 0, 0.448, 0.2637], ["C", "2a", 0, 0.459, 0.6872], ["N", "2a", 0, 0.0492, 0.3958], ["N", "2a", 0, 0.2512, 0.1108], ["H", "2a", 0, 0.0078, 0.1807], ["H", "2a", 0, 0.3077, 0.684], ["H", "2a", 0, 0.4772, 0.8233], ["H", "2a", 0, 0.4906, 0.5517], ["Br", "2b", 0.5, 0.1172, 0.5569], ["Br", "2b", 0.5, 0.311, 0.9386]], "relaxed_in": "r²SCAN+rVV10", "starting_structure": "a measured one from the Crystallography Open Database", "slab": {"atoms": 90, "thickness_A": 19.5, "surface_cell": {"a": 3.68, "b": 17.36, "gamma": 90.0}}}, "ground_state": {"method": "r²SCAN+rVV10", "program": "dft", "energy_above_hull_meV_per_atom": 246, "magnetic_order": "ferromagnetic", "kind_of_order_is_decided_in_this_method": false}, "notes_on_the_results": {"notes": ["As cut, the slab has an electric field inside, from a polar cut or from charge that passes between its sides, and it wasn't relaxed. Another termination of this face needn't have one. Such a field tilts a slab's levels, and makes its energy depend on its thickness. So its figures are unreliable, and none is given as a value.", "The remaining notes are on the crystal's structure and ground state.", "The magnetic order is undecided, since the lowest states are too close to rank with confidence."], "on_the_method": {"known_error": "None applies, since it gives no value."}}, "run_times": {"this_property": ["The learned potential PET-OMat, first guess at the structure, which DFT may not use (30 atoms): 10 s on 4 vCPUs (Intel Xeon).", "The learned potential PET-OMat, screening and relaxations of candidate slabs, 5 runs: from 4.0 min (at most 96 atoms, 1 face) to 11 min (at most 200 atoms, 5 faces) on 16 vCPUs (AMD EPYC), summing to 33 min.", "r²SCAN+rVV10 relaxation in a fixed cell, 4 runs (spin-polarised, cell with vacuum): from 1.8 min (60 atoms, 10 k-points, 8 steps) to 7.7 min (150 atoms, 6 k-points, 12 steps) on 16 vCPUs (Intel Xeon), summing to 17 min.", "r²SCAN+rVV10 single point, 14 runs (spin-polarised): from 18 s (30 atoms, 42 k-points) to 6.4 min (150 atoms, 6 k-points, cell with vacuum) on 16 vCPUs (Intel Xeon), summing to 27 min.", "r²SCAN+rVV10 single point with band energies, 3 runs (spin-polarised): from 17 s (30 atoms, 24 k-points, bands at 1 k-point) to 5.9 min (150 atoms, 6 k-points, bands at 14 k-points, cell with vacuum) on 16 vCPUs (Intel Xeon), summing to 8.9 min.", "HSE06 single point with band energies (30 atoms, 24 k-points, bands at 4 k-points, spin-polarised): 2.1 min on 16 vCPUs (AMD EPYC).", "HSE06 single point, 2 runs (spin-polarised, cell with vacuum): 4.1 min (60 atoms, 4 k-points) and 5.2 min (90 atoms, 2 k-points) on 16 vCPUs (Intel Xeon).", "Together these used 26 vCPU-hours.", "These runs were for 6 cuts of its faces together."]}}